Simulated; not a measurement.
{"formula": "Ca2HfTaN4", "space_group": "P2/m", "property": "electric field gradients and quadrupole couplings", "method": {"name": "r²SCAN", "program": "dft", "known_error": "In our tests on 74 crystals, 83 quadrupole couplings of various elements lay typically 10% from the measured ones, and within 25% four times in five, though small ones can be far off."}, "notes": ["The gradients are for atoms at rest. Vzz is the tensor's principal value of largest size. A coupling is the size of eQVzz/h, for the isotope's tabulated quadrupole moment Q (Stone, IAEA, INDC(NDS)-0833, 2021). A site's number counts its element's sites in the structure's order.", "Spin–orbit coupling is left out, which can move the gradients at and beside Hf and Ta. In our tests it moved some heavy elements' by next to nothing, and Bi's in Bi₂Se₃ by over half."], "caution": "Some of these results are doubtful; see the notes after them.", "structure": {"cell": {"a": 5.576, "b": 3.217, "c": 5.854, "beta": 108.44}, "sites": [["Ca", "1a", 0, 0, 0], ["Ca", "1e", 0.5, 0.5, 0], ["Hf", "1f", 0, 0.5, 0.5], ["Ta", "1g", 0.5, 0, 0.5], ["N", "2m", 0.2456, 0, 0.7116], ["N", "2n", 0.2691, 0.5, 0.2882]], "relaxed_in": "r²SCAN", "starting_structure": "a calculated one from the Alexandria database"}, "values": {"sites": {"Ca1": {"Vzz_1e21_V_per_m2": -2.45, "asymmetry": 0.0, "isotope": "43Ca", "quadrupole_coupling_size_MHz": 2.41, "highest_NQR_line_MHz": 0.517}, "Ca2": {"Vzz_1e21_V_per_m2": -2.81, "asymmetry": 0.04, "isotope": "43Ca", "quadrupole_coupling_size_MHz": 2.77, "highest_NQR_line_MHz": 0.593}, "Hf": {"Vzz_1e21_V_per_m2": 5.85, "asymmetry": 0.29, "isotope": "177Hf", "quadrupole_coupling_size_MHz": 477, "highest_NQR_line_MHz": 101}, "Ta": {"Vzz_1e21_V_per_m2": -6.74, "asymmetry": 0.15, "isotope": "181Ta", "quadrupole_coupling_size_MHz": 517, "highest_NQR_line_MHz": 110}, "N1": {"Vzz_1e21_V_per_m2": 0.45, "asymmetry": 0.06, "Vzz_axis": "towards a neighbouring Ta", "isotope": "14N", "quadrupole_coupling_size_MHz": 0.224, "highest_NQR_line_MHz": 0.171}, "N2": {"Vzz_1e21_V_per_m2": -0.66, "asymmetry": 0.78, "Vzz_axis": "towards a neighbouring Ca", "isotope": "14N", "quadrupole_coupling_size_MHz": 0.326, "highest_NQR_line_MHz": 0.308}}}, "ground_state": {"method": "r²SCAN", "program": "dft", "energy_above_hull_meV_per_atom": 2, "magnetic_order": "none"}, "notes_on_the_results": {"notes": ["By Löwdin's projections, N1's p orbital along the axis of Vzz holds 1.42 electrons, and the two across it 1.43 each on average; N2's p orbital along the axis of Vzz holds 1.44 electrons, and the two across it 1.42 each on average. These counts move charge from anions to cations, so they compare only between sites with like neighbours, and to about 0.03 electron. In our tests an imbalance of under 0.2 electron followed the gradient poorly.", "At Ca1, Ca2, Hf and Ta, a coarser mesh of k-points may change the gradient by up to a quarter, or by 0.04 × 10²¹ V/m² where it is small."]}, "run_times": {"this_property": ["r²SCAN single point with electric field gradients, 2 runs (8 atoms): 14 s (1,936 k-points) and 25 s (3,920 k-points) on 16 vCPUs (AMD EPYC).", "r²SCAN single point (8 atoms, 896 k-points): 11 s on 16 vCPUs (AMD EPYC).", "Together these used 13 vCPU-minutes."]}}